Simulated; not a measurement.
{"formula": "IrCu3", "space_group": "R-3m", "property": "Bader charges", "method": {"name": "r²SCAN, with Bader's analysis of the density", "program": "our DFT code", "known_error": "In our tests on over 100 crystals, our DFT code's and VASP's mean charges of an element differed by 0.01 e in the median, and by about 0.3 e at most, in perchlorates, where our DFT code's match a calculation with all the electrons."}, "notes": ["Sites are numbered by element in the order of the structure's list, and are given only where an element's atoms differ by 0.05 e or more.", "A Bader charge is not an oxidation state: in a salt it's usually smaller, and in an alloy it also counts how the atoms share the space.", "Our own script averages the atoms' charges, and gives any maximum of the density on a bond between two like atoms of a non-metal or metalloid to those atoms.", "Electrons between the atoms, as in an electride, count as an atom's unless the density has a maximum there.", "The values leave out spin–orbit coupling."], "values": {"mean_charges_e": {"Ir": -0.29, "Cu": 0.1}, "charges_of_unlike_sites_e": {"Cu1": 0.01, "Cu2": 0.14}, "mean_basin_volumes_Å3": {"Ir": 15.4, "Cu": 11.4}}, "structure": {"cell": {"a": 2.623, "c": 25.014}, "sites": [["Ir", "3a", 0, 0, 0], ["Cu", "3b", 0, 0, 0.5], ["Cu", "6c", 0, 0, 0.2469]], "relaxed_in": "r²SCAN", "starting_structure": "a calculated one from the Alexandria database"}, "ground_state": {"method": "r²SCAN", "program": "our DFT code", "energy_above_hull_meV_per_atom": 53, "magnetic_order": "none"}, "notes_on_the_results": {"notes": ["The remaining notes are on the crystal's structure and ground state.", "Another structure of this formula, one from Alexandria in space group Pnma, lies 22 meV per atom below the crystal."]}, "run_times": {"this_property": ["Our DFT code, r²SCAN single point with Bader charges (4 atoms, 5,292 k-points): 50 s on 4 vCPUs (Intel Xeon)."]}}